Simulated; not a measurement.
{"formula": "C3H13Cl2N3OPt", "space_group": "P-1", "property": "Bader charges", "method": {"name": "r²SCAN+rVV10, with Bader's analysis of the density", "program": "our DFT code", "known_error": "In our tests on over 100 crystals, our DFT code's and VASP's mean charges of an element differed by 0.01 e in the median, and by about 0.3 e at most, in perchlorates, where our DFT code's match a calculation with all the electrons."}, "notes": ["Sites are numbered by element in the order of the structure's list, and are given only where an element's atoms differ by 0.05 e or more.", "A Bader charge is not an oxidation state: in a salt it's usually smaller, and in an alloy it also counts how the atoms share the space.", "Our own script averages the atoms' charges, and gives any maximum of the density on a bond between two like atoms of a non-metal or metalloid to those atoms.", "The values leave out spin–orbit coupling.", "The remaining notes are on the crystal's structure and ground state.", "In a crystal of molecules, the gap in r²SCAN+rVV10 was typically 35 to 45% narrower than by G₀W₀ in our tests."], "values": {"mean_charges_e": {"N": -1.16, "H": 0.24, "Pt": 0.65, "C": 0.71, "O": -1.26, "Cl": -0.58}, "charges_of_unlike_sites_e": {"N1": -1.3, "N2": -1.09, "N3": -1.09, "H1": 0.09, "H2": 0.04, "H3": 0.05, "H4": 0.44, "H5": 0.45, "H6": 0.07, "H7": 0.46, "H8": 0.04, "H9": 0.44, "H10": 0.07, "H11": 0.07, "H12": 0.45, "H13": 0.47, "C1": 1.49, "C2": 0.33, "C3": 0.31}, "mean_basin_volumes_Å3": {"N": 12.6, "H": 4.8, "Pt": 19.6, "C": 8.2, "O": 16.8, "Cl": 29.5}}, "structure": {"cell": {"a": 6.196, "b": 6.629, "c": 11.42, "alpha": 105.38, "beta": 96, "gamma": 97.48}, "sites": [["N", "2i", 0.0437, 0.2497, 0.4969], ["N", "2i", 0.2467, 0.7001, 0.8978], ["N", "2i", 0.4372, 0.8546, 0.1582], ["H", "2i", 0.0627, 0.178, 0.3135], ["H", "2i", 0.1014, 0.8391, 0.3617], ["H", "2i", -0.0021, 0.5674, 0.3305], ["H", "2i", 0.1428, 0.7939, 0.9398], ["H", "2i", 0.1751, 0.5462, 0.8848], ["H", "2i", 0.2442, 0.6789, 0.4355], ["H", "2i", 0.2579, 0.7267, 0.814], ["H", "2i", 0.3123, 0.1361, 0.5707], ["H", "2i", 0.3105, 0.9361, 0.15], ["H", "2i", 0.352, 0.4142, 0.5894], ["H", "2i", 0.3548, 0.2348, 0.4428], ["H", "2i", 0.3831, 0.725, 0.1864], ["H", "2i", 0.4411, 0.0456, 0.7768], ["Pt", "2i", 0.4464, 0.2486, 0.0048], ["C", "2i", 0.0526, 0.7948, 0.6192], ["C", "2i", 0.0831, 0.7069, 0.4022], ["C", "2i", 0.2794, 0.259, 0.5266], ["O", "2i", 0.2518, 0.8029, 0.6514], ["Cl", "2i", 0.0981, 0.1922, 0.8921], ["Cl", "2i", 0.3171, 0.3678, 0.1904]], "relaxed_in": "r²SCAN+rVV10", "starting_structure": "a measured one from the Crystallography Open Database"}, "ground_state": {"method": "r²SCAN+rVV10", "program": "our DFT code", "energy_above_hull_meV_per_atom": 129, "magnetic_order": "none"}, "run_times": {"this_property": ["Our DFT code, r²SCAN+rVV10 single point with Bader charges (46 atoms, 108 k-points): 23 s on 16 vCPUs (AMD EPYC)."]}}